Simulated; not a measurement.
{"formula": "Hf4NiSi", "space_group": "P4/mcc", "property": "electric field gradients and quadrupole couplings", "method": {"name": "r²SCAN", "program": "our DFT code", "known_error": "In our tests on 74 crystals, none a known magnet or with a U, 83 quadrupole couplings lay typically 10% from the measured ones, but small ones can be far off, and in four salts with nearly degenerate d orbitals Fe's Mössbauer splittings were mostly 1.6 to 3 times too large."}, "notes": ["The gradients are for atoms at rest. Vzz is the tensor's principal value of largest size. A coupling is the size of eQVzz/h, for the isotope's tabulated quadrupole moment Q (Stone, IAEA, INDC(NDS)-0833, 2021).", "Spin–orbit coupling is left out, which can move the gradients at and beside Hf. In our tests it moved some heavy elements' by next to nothing, and Bi's in Bi₂Se₃ by over half.", "The gradient at Ni is less sure than the known error says. In our repeats of gradients over 0.3 × 10²¹ V/m² that passed our other checks, our DFT code's and VASP's sizes differed by over a quarter at 17 of 48 sites of Ni and 12 of 44 of Ir, against 4% of all others.", "The gradients are those of the magnetic state, whose order, uneven filling of the orbitals or slight distortion can give a site a gradient or an asymmetry that the structure's symmetry forbids. Where it makes a site's atoms differ, the largest is given. An NQR line leaves out the hyperfine field of that order, which would split it."], "caution": "Some of these results are doubtful; see the notes after them.", "structure": {"cell": {"a": 6.48, "c": 5.207}, "sites": [["Hf", "8m", 0.1555, 0.3352, 0], ["Ni", "2a", 0, 0, 0.25], ["Si", "2c", 0.5, 0.5, 0.25]], "relaxed_in": "r²SCAN", "starting_structure": "a calculated one from the Alexandria database"}, "values": {"sites": {"Hf": {"Vzz_1e21_V_per_m2": 9.9, "asymmetry": 0.21, "Vzz_axis": "at right angles to c (towards a neighbouring Hf)", "isotope": "177Hf", "quadrupole_coupling_size_MHz": 807, "highest_NQR_line_MHz": 172}, "Ni": {"Vzz_1e21_V_per_m2": 1.32, "asymmetry": 0.0, "isotope": "61Ni", "quadrupole_coupling_size_MHz": 5.18, "highest_NQR_line_MHz": 2.59}, "Si": {"Vzz_1e21_V_per_m2": 4.56, "asymmetry": 0.0}}}, "ground_state": {"method": "r²SCAN", "program": "our DFT code", "energy_above_hull_meV_per_atom": 40, "magnetic_order": "ferromagnetic", "kind_of_order_is_decided_in_this_method": false}, "notes_on_the_results": {"notes": ["At Ni and Si, a coarser mesh of k-points may change the gradient by up to a quarter, or by 0.04 × 10²¹ V/m² where it is small.", "The remaining notes are on the crystal's structure and ground state.", "The magnetic order is undecided, since a rougher run with opposed spins, which are slight within the atomic spheres, ended near or below parallel spins and wasn't followed up. DFT often gives a metal weak moments that the real one lacks, so this one's may not be real."]}, "run_times": {"this_property": ["Our DFT code, r²SCAN single point with electric field gradients, 2 runs (12 atoms, spin-polarised): 37 s (384 k-points) and 64 s (864 k-points) on 16 vCPUs (AMD EPYC)."]}}